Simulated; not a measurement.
{"step": "CHNC* + O* → CNC* + OH*", "face": "Co(0001)", "about": "Part of a network of reactions for the thermal atomic layer deposition of Co on itself. The slab was cut from the crystal at rev-vdW-DF2's lattice (a = 2.478, c = 4.003 Å), and is 6.0 Å thick, with its lowest 50% of atoms held. It's a magnet in rev-vdW-DF2, with up to 1.7 μB on an atom, and the learned potentials that proposed its structures take no spin. In rev-vdW-DF2's tests of this slab with Cl, CO and an adatom, a finer k-mesh than the energies' moved an energy of adsorption by up to 0.02 eV (1.2%), a wider cell (where the site was the same) by 0.01 eV (0.7%), and more held layers by 0.02 eV (0.9%), where the percentages are of those energies' mean size. r²SCAN+rVV10 makes the clean slab a stronger magnet than rev-vdW-DF2 does (1.80 μB an atom against 1.67), and can stand apart on it: counted from CH₄ and H₂, it puts a C atom 0.67 eV higher, against at most 0.13 on the pure metals without spin.", "method": "Plane-wave PAW DFT in our DFT code. rev-vdW-DF2 made the structures and vibrations, from starts that learned potentials proposed, and r²SCAN+rVV10, optB88-vdW and RPBE are single points on those structures. optB88-vdW is close kin to rev-vdW-DF2, so their agreement shows little, and RPBE has no dispersion, so it binds large fragments too weakly. A star marks what is adsorbed. Each fragment is alone in its cell on a clean face, where a film that grows is crowded and rough. Energies are electronic, with no zero-point energy unless they say so. The slab is Co64, with its lowest 32 atoms held, in a cell of 0.85 nm² by 22.5 Å, with a dipole correction. Its k-mesh is 2×2 shifted for structures and 3×3 shifted for energies, which are extrapolated from a Gaussian smearing of 0.2 eV. Each energy had a search for lower electronic states. rev-vdW-DF2's also tested for a magnet, and the other methods have spin only where it found one. Wavenumbers are with the slab held still, so by the reduced mass the stretch of a bond to one of its atoms is too low, by up to about half where that atom is much the lighter. Reactants and products are each at their lowest found, and apart, from runs that aren't among those timed here. Atoms count as bonded within 1.22 times the sum of their covalent radii plus 0.1 Å, and hollows of different stacking aren't told apart.", "search": "The learned potential PET-MAD began 18 scans and 40 guesses with the bonds half made, and refined the lowest, which it also tried at 24 other places. Another learned potential climbed from 32 copies of the lowest tops. DFT tried 4 of the lowest paths, and a lower one may exist. Moves between sites and conformers are taken to be faster than the step. One calculator jumped between all these structures, which is the likely cause of any warning on its trajectory's energy.", "known_errors": ["Against 15 barriers of small molecules on Ru, Rh, Ir and NiAl, derived from measurements (three are those of functionals that match molecular beams, one of them RPBE), the mean absolute error was 0.41 eV (46% of the mean size) in rev-vdW-DF2, 0.50 (55%) in r²SCAN+rVV10, 0.35 (39%) in optB88-vdW and 0.16 (18%) in RPBE. On average rev-vdW-DF2 put the 7 from the gas 0.56 eV (77%) too low, the 5 splittings on the surface 0.29 eV (31%) too low and the 3 recombinations 0.28 eV (22%) too high. In rev-vdW-DF2, 29 differences between them of over 0.2 eV (0.87 on average) were 58% off, and 86% had the right sign. So rev-vdW-DF2 missed our pass mark (0.2 eV and 25%, with differences under 50% off and 85% right in sign). RPBE met it. Trends between faces are barely tested. No measured case had a halogen, a precursor or a large ligand, or was on Mo or a silicide.", "A random 162 steps were searched again on PET-MAD alone, about three times as hard and from another seed. In rev-vdW-DF2 its top was over 0.1 eV lower (about 14% of a typical barrier) in 24, and that much higher in 11. Only 10 of the lower ones were converged saddles that lead to the products, and those were at most 0.5 eV lower.", "As a test of the program alone, VASP made r²SCAN+rVV10 single points on the same structures for 1099 steps of smaller fragments without spin. Its barriers differed from our DFT code's by a mean 0.004 eV (0.6% of their mean size), and by at most 0.03."], "outcome": "The top is a saddle that was converged on DFT's forces, with a negative curvature along its mode. DFT relaxations from its two sides gave the structures before and after it. Those could stop at 0.05 eV/Å, so either may be a shelf and no true minimum.", "top_above_the_reactants_eV": {"rev-vdW-DF2": 1.25, "r²SCAN+rVV10": 1.2, "optB88-vdW": 1.33, "RPBE": 1.31, "range": "0.13 eV, 10% of their mean size (0.13 eV without RPBE)"}, "reaction_energy_eV": {"rev-vdW-DF2": 0.36, "r²SCAN+rVV10": 0.31, "optB88-vdW": 0.41, "RPBE": 0.38, "range": "0.10 eV, 27% of their mean size (0.10 eV without RPBE)", "signs": "agree"}, "rates": {"about": "By transition-state theory, at kT/h over the highest in free energy of the top and the two sides, with no tunnelling, diffusion or count of equivalent paths. Where two fragments meet, a constant is per site, and is to be multiplied by both coverages. The adsorbate's atoms vibrate harmonically on a rigid slab, with imaginary modes and those under 50 cm⁻¹ raised to that, which understates the entropy of what is loosely bound.", "°C": [200, 300, 400], "forward": {"rev-vdW-DF2_zero_point_change_to_the_top_eV": -0.15, "rev-vdW-DF2_prefactor_over_the_top_at_300_°C_per_s": "7.6e+12", "log10_rate_constant_per_s": {"rev-vdW-DF2": [1.2, 3.3, 4.7], "r²SCAN+rVV10": [1.6, 3.6, 5.1], "optB88-vdW": [0.3, 2.5, 4.1], "RPBE": [0.5, 2.7, 4.3], "range": [1.3, 1.1, 1.0], "range_without_RPBE": [1.3, 1.1, 1.0]}}, "backward": {"rev-vdW-DF2_zero_point_change_to_the_top_eV": -0.13, "rev-vdW-DF2_prefactor_over_the_top_at_300_°C_per_s": "5.3e+12", "log10_rate_constant_per_s": {"rev-vdW-DF2": [4.7, 6.1, 7.1], "r²SCAN+rVV10": [4.7, 6.1, 7.1], "optB88-vdW": [4.3, 5.8, 6.8], "RPBE": [4.3, 5.8, 6.8], "range": [0.4, 0.3, 0.3], "range_without_RPBE": [0.4, 0.3, 0.3]}}}, "in_rev-vdW-DF2": {"apart": {"CHNC*": "C to 3 Co (×2); N to 1 Co", "O*": "O to 3 Co", "CNC*": "C to 3 Co (×2); N to 1 Co", "OH*": "O to 3 Co"}, "along_the_path": {"before": {"eV_against_the_top_on_the_structures_mesh": -1.21, "parting_C3–H4_Å": 1.1, "forming_H4–O5_Å": 2.44, "bonded": "C to 3 Co; N to 1 Co; C to 2 Co; O to 3 Co"}, "top": {"eV_against_the_top_on_the_structures_mesh": 0.0, "parting_C3–H4_Å": 1.46, "forming_H4–O5_Å": 1.26, "bonded": "C to 3 Co (×2); N to 1 Co; O to 3 Co"}, "after": {"eV_against_the_top_on_the_structures_mesh": -0.7, "parting_C3–H4_Å": 3.09, "forming_H4–O5_Å": 0.97, "bonded": "C to 3 Co (×2); N to 1 Co; O to 3 Co"}}, "at_the_top": {"bonds_to_the_slab_Å": {"C1–Co(s)": [1.88, 1.89, 1.93], "N2–Co(s)": [2.06], "C3–Co(s)": [1.89, 2.02, 2.09], "O5–Co(s)": [1.89, 1.95, 2.04]}, "own_bonds_Å": {"C1–N2": 1.36, "N2–C3": 1.37, "H4–O5": 1.26}, "bader_charge_e": -1.69, "bader_charges_e": {"C1": -0.01, "N2": -1.02, "C3": -0.07, "H4": 0.42, "O5": -1.0}, "work_function_eV": {"clean": 5.21, "with_it": 5.44}, "d_band_centre_of_the_bonded_atoms_when_clean_eV": -1.39, "moment_of_the_cell_μB": {"clean": 106.89, "with_it": 104.32}, "largest_move_of_a_slab_atom_Å": 0.13, "wavenumbers_cm-1": "1636i 225 254 311 347 388 406 429 464 483 512 933 974 1098 1364", "structure_Å": "C1 0.00 0.00 1.23; N2 -0.30 1.12 1.94; C3 -1.26 1.90 1.36; H4 -1.88 3.17 1.74; O5 -2.54 4.18 1.35; Co(s) -1.21 -0.81 0.04; Co(s) 1.31 -0.78 0.13; Co(s) 0.11 1.44 -0.05; Co(s) -2.47 1.32 0.04; Co(s) -1.10 3.52 0.05; Co(s) -3.73 3.49 0.05; Co(s) -2.42 5.68 0.11"}}, "run_times": ["a search for a fragment's poses with the learned potential PET-MAD (68 atoms): 387 s on 16 vCPUs (AMD EPYC).", "a search for a step's saddles with the learned potential PET-MAD (69 atoms): 1,556 s on 16 vCPUs (Intel Xeon).", "rev-vdW-DF2 search for a saddle and its ends in our DFT code, with the learned potential PET-MAD choosing the steps, 2 runs (69 atoms): 751 to 965 s each on 16 vCPUs (AMD EPYC).", "rev-vdW-DF2 relaxation of a slab in our DFT code (64 atoms): 82 s on 16 vCPUs (Intel Xeon).", "rev-vdW-DF2 single point on a slab in our DFT code, with a search for lower electronic states, 3 runs (64 to 69 atoms): 138 to 294 s each on 16 vCPUs (Intel Xeon).", "r²SCAN+rVV10 single point on a slab in our DFT code, with a search for lower electronic states, 2 runs (64 to 69 atoms): 241 to 303 s each on 16 vCPUs (AMD EPYC).", "optB88-vdW single point on a slab in our DFT code, with a search for lower electronic states, 2 runs (64 to 69 atoms): 277 to 532 s each on 16 vCPUs (Intel Xeon).", "RPBE single point on a slab in our DFT code, with a search for lower electronic states, 2 runs (64 to 69 atoms): 124 to 139 s each on 16 vCPUs (AMD EPYC).", "searches for saddles and their ends with a learned potential, and not DFT (69 atoms): 14 s on one shared H100.", "rev-vdW-DF2 force constants of an adsorbate by finite differences in our DFT code (69 atoms): 566 s on 16 vCPUs (AMD EPYC)."]}